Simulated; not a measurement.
{"fragment": "HCOOH", "formula": "CH2O2", "covered_by": "(EtCp)*, 3 in the cell, or 1.9 a nm²", "abbreviations": {"EtCp": "ethylcyclopentadienyl, C7H9"}, "face": "Ru(0001)", "about": "Part of a network of reactions for the thermal atomic layer deposition of Ru on itself. The slab was cut from the crystal at rev-vdW-DF2's lattice (a = 2.711, c = 4.276 Å), and is 6.4 Å thick, with its lowest 50% of atoms held. In rev-vdW-DF2's tests of this slab with Cl, CO and an adatom, a finer k-mesh than the energies' moved an energy of adsorption by up to 0.01 eV (0.5%), a wider cell (where the site was the same) by 0.01 eV (0.6%), and more held layers by 0.07 eV (3.3%), where the percentages are of those energies' mean size.", "method": "Plane-wave PAW DFT in our DFT code. rev-vdW-DF2 made the structures and vibrations, from starts that learned potentials proposed, and r²SCAN+rVV10, optB88-vdW and RPBE are single points on those structures. optB88-vdW is close kin to rev-vdW-DF2, so their agreement shows little. RPBE has no dispersion, so it binds large fragments too weakly, to the slab and to each other. A star marks what is adsorbed. Energies are electronic, with no zero-point energy unless they say so. PET-MAD ran with D3 dispersion. The slab is Ru100, with its lowest 50 atoms held, in a cell of 1.59 nm² by 25 Å, with a dipole correction. Its k-mesh is 2×2 shifted for structures and 3×3 shifted for energies, which are extrapolated from a Gaussian smearing of 0.2 eV. Each energy had a search for lower electronic states. rev-vdW-DF2's also tested for a magnet, and the other methods have spin only where it found one. In a bond or a structure the slab's atoms are marked (s) and the layer's (l), and z is from the slab's highest atom under the layer alone. Atoms count as bonded within 1.22 times the sum of their covalent radii plus 0.1 Å, and hollows of different stacking aren't told apart. Wavenumbers are with the slab held still, so by the reduced mass the stretch of a bond to one of its atoms is too low, by up to about half where that atom is much the lighter. The layer is held still too, so the stretch of a heavy atom's bond to one of its light atoms can be several times too low. The layer's copies are spectators, and whatever the equation names is added to them. Every structure has that same count, which stay whole on the slab but are arranged anew, and its energy is taken against the layer alone, as its own search arranged it, which needn't be the lowest way. What is added can squeeze the spectators into the rest of a small cell, which can cost more than on a wide face at this coverage. Only a metal atom that is added, bare or in a complex, may bond to spectators, and not if one of its ligands is their like. Any other bond to one counts as another species, and so as another step. Whether such a layer would form, or last at a process's temperature, isn't tested here.", "the_layer_alone_in_rev-vdW-DF2": {"copies_by_their_bonds": {"C to 1 Ru (×4); C to 2 Ru": 2, "C to 1 Ru (×5)": 1}}, "known_errors": ["Against 9 binding energies of H, O and small molecules on Ru, Rh and Ir, derived from measurements, the mean absolute error was 0.33 eV (29% of the mean size) in rev-vdW-DF2, 0.49 (43%) in r²SCAN+rVV10, 0.33 (29%) in optB88-vdW and 0.29 (25%) in RPBE. In rev-vdW-DF2, all of them were too strong. RPBE's error is mostly that of NH₃ and two alkanes, which it binds too weakly or not at all. In rev-vdW-DF2, 7 differences between them of over 0.2 eV (0.61 on average) were 25% off, and 100% had the right sign. So rev-vdW-DF2 missed our pass mark (0.2 eV and 25%, with differences under 50% off and 85% right in sign). Trends between faces are barely tested. No measured case had a halogen, a precursor or a large ligand, or was on Mo or a compound.", "That check is of clean faces. Among spectators only two values were checked, water's binding among O on Ru and CO's barrier to burning among O on Rh (with 0.44 of a layer, against the measured 0.5), and the mean absolute error was 0.18 eV (20% of the mean size) in rev-vdW-DF2, 0.33 (37%) in r²SCAN+rVV10, 0.18 (21%) in optB88-vdW and 0.27 (30%) in RPBE. These are too few for a pass.", "A lower arrangement may exist. A fragment that is no step's reactant has seldom had such a start.", "Of 161 random states and tops on covered faces, a search twice as long from another seed found one lower by over 0.1 eV for 29 (18%), by 1.12 eV at most, and only a higher one for 25. It found one for 1 of the 2 that had none.", "In 14 random cases with no spin in the narrower cells, VASP's r²SCAN+rVV10 gave the saddles' heights over their two ends within 0.008 eV of this program's on average (1.0% of their mean size), and 0.04 eV at worst."], "search": "The learned potential PET-MAD relaxed 56 starts, and then 48 changes to the lowest. Some were set aside, as it broke up (7 starts). Another learned potential relaxed the lowest again. DFT relaxed 4 of the proposed structures.", "reaction": "HCOOH(g) → HCOOH*", "its_energy_eV": {"covered": {"rev-vdW-DF2": -0.75, "r²SCAN+rVV10": -0.92, "optB88-vdW": -0.84, "RPBE": 0.1, "range": "1.02 eV, 156% of their mean size (0.17 eV without RPBE)", "signs": "differ, but only by RPBE's"}, "clean": {"rev-vdW-DF2": -0.84, "r²SCAN+rVV10": -1.02, "optB88-vdW": -0.86, "RPBE": -0.19}}, "rise_from_the_clean_face_eV": {"rev-vdW-DF2": 0.09, "r²SCAN+rVV10": 0.1, "optB88-vdW": 0.02, "RPBE": 0.28, "range": "0.26 eV, 212% of their mean size (0.08 eV without RPBE)", "signs": "too near zero to tell"}, "in_rev-vdW-DF2": {"bonded": "O to 1 Ru", "bonded_on_the_clean_face": "O to 1 Ru", "bonds_to_the_slab_Å": {"O1–Ru(s)": [2.19]}, "own_bonds_Å": {"O1–C2": 1.24, "C2–H3": 1.1, "C2–O4": 1.31, "O4–H5": 1.05}, "bader_charge_e": -0.15, "bader_charges_e": {"O1": -1.14, "C2": 1.55, "H3": 0.07, "O4": -1.11, "H5": 0.48}, "work_function_eV": {"the_layer_alone": 3.76, "with_it": 3.53}, "wavenumbers_cm-1": "82 84 143 157 236 296 656 753 945 1139 1264 1350 1576 2309 2959", "to_the_nearest_spectators_Å": ["O1–H(l) 2.47", "O1–H(l) 2.48", "O4–H(l) 3.25"], "structure_Å": "O1 0.00 0.00 2.13; C2 -0.08 -0.85 3.02; H3 -0.10 -0.54 4.08; O4 -0.14 -2.15 2.88; H5 -0.11 -2.40 1.86; Ru(s) 0.00 -0.14 -0.06; H(l) 2.43 0.20 2.53; H(l) -0.51 2.40 2.48; H(l) -2.35 -4.52 2.54"}, "notes": ["Some of the clean face's values are from a cell of another width."], "run_times": ["a search for a fragment's layers with the learned potential PET-MAD (244 atoms): 4,527 s on 16 vCPUs (AMD EPYC).", "anneals by molecular dynamics, and relaxations with a learned potential, and not DFT (148 atoms): 138 s on one shared H100.", "relaxations with a learned potential, and not DFT, 2 runs (148 to 153 atoms): 2 s each on one shared H100.", "rev-vdW-DF2 relaxation of a slab in our DFT code, 8 runs (148 to 153 atoms): 501 to 987 s each on 16 vCPUs (AMD EPYC, Intel Xeon).", "rev-vdW-DF2 single point on a slab in our DFT code, with a search for lower electronic states, 4 runs (148 to 153 atoms): 71 to 944 s each on 16 vCPUs (AMD EPYC).", "a search for a fragment's poses with the learned potential PET-MAD (105 atoms): 618 s on 16 vCPUs (AMD EPYC).", "a search for a fragment's poses among spectators with the learned potential PET-MAD (153 atoms): 745 s on 16 vCPUs (Intel Xeon).", "r²SCAN+rVV10 single point on a slab in our DFT code, with a search for lower electronic states, 2 runs (148 to 153 atoms): 371 to 679 s each on 16 vCPUs (AMD EPYC, Intel Xeon).", "optB88-vdW single point on a slab in our DFT code, with a search for lower electronic states, 2 runs (148 to 153 atoms): 125 to 160 s each on 16 vCPUs (AMD EPYC).", "RPBE single point on a slab in our DFT code, with a search for lower electronic states, 2 runs (148 to 153 atoms): 97 to 236 s each on 16 vCPUs (AMD EPYC, Intel Xeon).", "rev-vdW-DF2 force constants of an adsorbate by finite differences in our DFT code (153 atoms): 1,059 s on 16 vCPUs (AMD EPYC)."]}